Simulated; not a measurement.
{"formula": "Ba2Ca3Al5Sn", "space_group": "P-6m2", "property": "Bader charges", "method": {"name": "r²SCAN, with Bader's analysis of the density", "program": "our DFT code", "known_error": "In our tests on over 100 crystals, our DFT code's and VASP's mean charges of an element differed by 0.01 e in the median, and by about 0.3 e at most, in perchlorates, where our DFT code's match a calculation with all the electrons."}, "notes": ["Sites are numbered by element in the order of the structure's list, and are given only where an element's atoms differ by 0.05 e or more.", "A Bader charge is not an oxidation state: in a salt it's usually smaller, and in an alloy it also counts how the atoms share the space.", "Our own script averages the atoms' charges, and gives any maximum of the density on a bond between two like atoms of a non-metal or metalloid to those atoms.", "Electrons between the atoms, as in an electride, count as an atom's unless the density has a maximum there.", "The values leave out spin–orbit coupling."], "values": {"mean_charges_e": {"Ba": 1.07, "Ca": 1.3, "Al": -0.76, "Sn": -2.24}, "charges_of_unlike_sites_e": {"Al1": -1.01, "Al2": -0.6}, "mean_basin_volumes_Å3": {"Ba": 30.4, "Ca": 16.3, "Al": 28.0, "Sn": 58.6}}, "structure": {"cell": {"a": 5.752, "c": 10.769}, "sites": [["Ba", "2g", 0, 0, 0.1928], ["Ca", "1c", "1/3", "2/3", 0], ["Ca", "2i", "2/3", "1/3", 0.3364], ["Al", "2h", "1/3", "2/3", 0.3086], ["Al", "3k", 0.1604, 0.8396, 0.5], ["Sn", "1e", "2/3", "1/3", 0]], "relaxed_in": "r²SCAN", "starting_structure": "a calculated one from the Open Quantum Materials Database"}, "ground_state": {"method": "r²SCAN", "program": "our DFT code", "energy_above_hull_meV_per_atom": 25, "magnetic_order": "none"}, "run_times": {"this_property": ["Our DFT code, r²SCAN single point with Bader charges (11 atoms, 405 k-points): 27 s on 4 vCPUs (AMD EPYC)."]}}